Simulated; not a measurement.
{"formula": "Rb2ZnP2Se6", "space_group": "P-1", "property": "large polarons", "method": {"name": "r²SCAN+rVV10, by Fröhlich's model and Feynman's solution of it, from the band masses, the Born charges and the vibrations at Γ, with the response to a field in r²SCAN", "program": "dft", "known_error": "In our tests on six simple semiconductors and halides, the electrons' coupling lay within 20% of the value that follows from measurements in five (listed by Devreese, arXiv:cond-mat/0004497) and was half of it in CuCl (whose measured phonon we took from memory), and holes, edges of d or f bands and compounds of Pb, Bi or Po weren't tested."}, "notes": ["Spin–orbit coupling is left out. Where an edge is made of the levels of Se, other than s levels, it can change that carrier's mass severalfold, and the other values change with the mass.", "Masses are in electron masses, at the polar phonons' energy from each band edge, and α is the Fröhlich coupling. The model leaves out short-range forces, which can trap a carrier whatever its α.", "Here k is in the reciprocal vectors of the cell that is given.", "The remaining notes are on the crystal's structure and ground state.", "The gap in r²SCAN+rVV10 is typically 20 to 30% too narrow, by our tests."], "caution": "Some of these results are doubtful; see the notes after them.", "values": {"electron_frohlich_coupling": null, "electron_polaron_binding_meV": null, "electron_polaron_mass_m_e": null, "hole_frohlich_coupling": null, "hole_polaron_binding_meV": null, "hole_polaron_mass_m_e": null, "mean_longitudinal_polar_phonon_meV": 16}, "structure": {"cell": {"a": 7.59, "b": 7.443, "c": 12.711, "alpha": 105.68, "beta": 96.37, "gamma": 111.12}, "sites": [["Rb", "2i", 0.0888, 0.2364, 0.4076], ["Rb", "2i", 0.2035, 0.401, 0.1043], ["Zn", "2i", 0.4478, 0.0215, 0.7501], ["P", "2i", 0.3449, 0.8793, 0.9704], ["P", "2i", 0.4138, 0.829, 0.4592], ["Se", "2i", 0.1247, 0.7453, 0.3662], ["Se", "2i", 0.2074, 0.0103, 0.8663], ["Se", "2i", 0.2389, 0.8974, 0.1267], ["Se", "2i", 0.3244, 0.5832, 0.8806], ["Se", "2i", 0.4194, 0.7101, 0.6007], ["Se", "2i", 0.4062, 0.2553, 0.6539]], "relaxed_in": "r²SCAN+rVV10", "starting_structure": "a calculated one from the Materials Cloud three-dimensional crystals database, as copied in the data set Massive Atomic Diversity"}, "ground_state": {"method": "r²SCAN+rVV10", "program": "dft", "energy_above_hull_meV_per_atom": 0, "magnetic_order": "none"}, "notes_on_the_results": {"notes": ["ε∞ is 4.97 and ε₀ is 7.52, and 1/ε∞ − 1/ε₀, as a mean over directions, is 0.0686. The longitudinal polar modes that screen most lie between 8 and 55 meV. One mean stands for them only roughly.", "Electrons, at Γ: the conductivity mass is 0.73, and α uses ⟨√m⟩² = 0.82. Summed over the polar modes, α is 1.93, and with a mean phonon of 16 meV the length √(ħ/2mω) is 17.1 Å. The polaron is bound by 31.4 meV, and its mass is 1.1. With the band's anisotropy, the coupling is taken to add to the polaron's mass as α = 2.21 would in a round band. By direction and band, the masses run from about 0.44 to 2.3 or more, so one mass stands for them only roughly. None of these numbers for the electrons counts as a value, since in r²SCAN+rVV10 another valley at a point near k = (0.43, 0.03, −0.17), or a flat stretch of the band, lies within 0.05 eV of their edge, and the model leaves that out.", "Holes, at Γ: the conductivity mass is 1.6, and α uses ⟨√m⟩² = 1.9. Summed over the polar modes, α is 2.97, and with a mean phonon of 16 meV the length √(ħ/2mω) is 11.4 Å. The polaron is bound by 48.3 meV, and its mass is 3.5. With the band's anisotropy, the coupling is taken to add to the polaron's mass as α = 3.56 would in a round band. By direction and band, the masses run from about 0.84 to 7.4 or more, so one mass stands for them only roughly. None of these numbers for the holes counts as a value, since in r²SCAN+rVV10 another valley at a point near k = (0, 0.5, 0), or a flat stretch of the band, lies within 0.05 eV of their edge, and the model leaves that out."]}, "run_times": {"this_property": ["r²SCAN+rVV10 finite-difference Γ-point phonons with their ground state (22 atoms, 32 k-points): 22 min on 16 vCPUs (Intel Xeon).", "r²SCAN DFPT permittivity and Born charges with their ground state (22 atoms, 32 k-points, further k-points of its own for the field's response): 93 s on 16 vCPUs (Intel Xeon).", "r²SCAN+rVV10 single point with band energies, 6 runs (22 atoms, 18 k-points): from 18 s (bands at 7 k-points) to 32 s (bands at 52 k-points) on 16 vCPUs, summing to 2.4 min.", "Together these used 6.9 vCPU-hours."]}}